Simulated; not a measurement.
{"material": "amorphous SiO₂/largely crystalline HfO₂ with an oxide layer of 50% Nb and 50% Tm, at 10.9×10¹⁴ cations/cm²", "family": "thinner and thicker dipole layers between amorphous silica and largely crystalline hafnia", "design": {"dopant": "Nb", "codopant": "Tm", "share": 50, "cations": 12}, "added_cations_1e14_per_cm2": {"Nb": 5.44, "Tm": 5.44}, "method": "Learned potentials made this structure. NEP89 quenched the two films, and PET-MAD relaxed them, and then, with every mass set to 25 u, melted the middle of the stack at 5000 K, held it at 3200 K for 4.5 ps, cooled it to 1400 K in 9 ps and then to 100 K, and relaxed it. r²SCAN in our DFT code at 500 eV (PAW, Γ point, dipole correction) then relaxed it for up to 12 steps, towards 0.12 eV/Å. Atoms tagged 0 stayed where the potentials put them, and those tagged 2 moved as one body. The undoped stacks' and crystalline oxides' values were calculated beforehand in our DFT code, with the same PAW files. A threshold shift is the vacuum step of a blank, which is the same stack with a layer of HfO₂, less this stack's. The learned potential is poor for open 4f shells, so it melted Lu in place of Tm, and only the DFT relaxation tells the two apart. There Tm is trivalent, with its 4f electrons held in the core, so their levels are left out of the gap. The blank's layer has as many cations as this one. What HSE06 adds to the blank is taken from a blank with eight. No cell was tested for whether bonds still join the silica to the hafnia.", "check_against_measurements": "At this dose the method failed its check. With La, Al and Y, mean shifts from the blank were 0.37 V off, where predicting no shift gives 0.29, though the three came out in the measured order. From the stack with no layer, which wasn't the check's zero, they were 0.20 V off. The measured values were interpolated or scaled from other doses, and the other elements and quantities are unchecked at this one. No measured shift was compared for Nb. No measured shift was compared for Tm.", "limits": "There is no silicon channel, gate metal or fixed charge, and the layer was put at the interface by hand. The potentials have no explicit long-range electrostatics. PET-MAD's energies favour large dipoles more than r²SCAN's do, so it probably exaggerates differences between layers. The slab's free faces can set its gap. The melt's height is fixed by an assumed volume for each oxide, which the added thickness mostly repeats.", "note": "This is one small glass. Its step scatters from glass to glass by 0.6 to 1.2 V, depending on the layer, so only the mean of many is a prediction. A state's shares are as our DFT code divides it among the atoms, and another division would give other shares.", "caution": "Some of these results are doubtful; see the notes after them.", "zero_of_the_shifts": "The blank only adds HfO₂ to HfO₂, which should shift nothing, yet its vacuum step lies 0.41 ± 0.05 V from that of the stack with no layer, for an unknown cause. So the zero of these shifts is unsure by about that much, and those from the blank were mostly more negative than the measured ones. This layer's mean shift is negative from the blank and positive from the stack with no layer, so the calculation doesn't show which way it moves a threshold.", "threshold_shift_of_all_cells_V": {"mean": -0.107, "standard_error": 0.078, "cells": 128, "mean_from_the_stack_with_no_layer": 0.303}, "r2SCAN": {"vacuum_step_hafnia_less_silica_eV": 0.124, "slab_gap_eV": 2.945, "highest_filled_state_shares": {"Si": 0.0, "O": 0.95, "Hf": 0.04, "Nb": 0.0, "Tm": 0.0}, "lowest_empty_state_shares": {"Si": 0.01, "O": 0.33, "Hf": 0.03, "Nb": 0.61, "Tm": 0.02}, "threshold_shift_V": -2.095, "largest_force_left_eV_per_angstrom": 0.111, "dopants": {"Nb": {"effective_coordination_number": 4.66, "oxygen_bond_angstrom": 1.928, "share_of_its_oxygens_on_Si": 0.12, "share_of_its_oxygens_on_Hf": 0.65}, "Tm": {"effective_coordination_number": 5.82, "oxygen_bond_angstrom": 2.235, "share_of_its_oxygens_on_Si": 0.17, "share_of_its_oxygens_on_Hf": 0.67}}, "Si_O_Si_bridges": 44, "oxygens_on_one_Si": 8, "O_O_bonds": 0}, "structure_from_the_learned_potentials": {"cell_angstrom": [10.5, 10.5, 31.0], "elements": "Si O Si O O Si Si O Si O O O O Si O Si O O O O Si O Si O O Si Si Si O O O O Si O O Si O O O Si O O O Si O Si O O O O O O O Si Si O O O O O O O Si Si Si O Si O O Si O O O Hf O O O Hf Hf O Hf O O O O O O O O O O Hf O O O Hf O O O Hf O O O O O Hf O O O Hf O Hf O Hf Hf O Hf O O O O O Hf Hf O Hf Hf O O O Hf O Hf Hf O O Hf O O O Hf O Hf Hf O Nb O O O Tm Tm Nb O O O O O O Nb O O O O Nb O O O Tm O O O Tm O Nb Nb O Tm O O Tm", "tags": "000011000110111111111010000111101010110101001101010011001110000000001100122111212212122122211111112122112221221221221211122211112212211221222111111111111111111111111111111111111111", "positions_angstrom": [[4.75, 7.036, 8.707], [2.42, 5.132, 5.961], [0.911, 1.338, 6.226], [9.968, 1.146, 5.457], [8.106, 1.254, 12.171], [7.129, 5.518, 9.355], [4.015, 5.354, 6.338], [6.361, 6.863, 8.917], [9.177, 10.267, 5.89], [10.066, 7.952, 9.725], [3.632, 2.388, 12.032], [8.077, 5.046, 8.059], [1.669, 4.718, 12.737], [4.174, 1.05, 11.302], [5.842, 4.792, 10.211], [9.742, 8.467, 11.228], [3.166, 4.522, 10.245], [3.924, 2.379, 19.965], [4.613, 1.1, 9.716], [2.061, 8.717, 9.7], [1.755, 4.699, 9.463], [4.184, 5.686, 7.947], [2.153, 9.098, 11.297], [8.884, 2.545, 8.172], [4.571, 6.675, 5.55], [6.017, 2.934, 6.314], [1.333, 4.062, 6.554], [6.715, 1.163, 13.12], [8.431, 9.423, 11.13], [7.138, 5.741, 12.872], [2.985, 10.463, 11.428], [9.097, 10.41, 7.53], [0.443, 3.95, 12.038], [2.568, 8.235, 5.57], [0.591, 9.189, 11.798], [8.727, 3.839, 7.198], [9.964, 9.788, 17.049], [7.136, 0.942, 9.727], [7.56, 3.459, 6.109], [8.534, 5.871, 12.043], [10.188, 4.301, 6.561], [6.833, 2.772, 13.53], [1.618, 2.688, 5.72], [0.97, 7.788, 8.922], [1.432, 6.242, 9.097], [8.304, 0.488, 10.742], [4.386, 8.223, 7.646], [2.134, 8.408, 17.964], [6.209, 0.022, 7.565], [9.701, 0.859, 9.995], [0.701, 8.116, 7.388], [10.209, 9.089, 5.369], [0.59, 4.072, 10.42], [3.667, 7.016, 13.234], [6.171, 10.5, 5.935], [0.667, 1.459, 7.825], [8.248, 5.722, 10.478], [4.208, 5.65, 12.381], [4.196, 6.943, 10.198], [5.818, 1.536, 5.474], [7.659, 10.104, 5.36], [1.819, 3.884, 8.076], [4.148, 8.184, 6.024], [5.887, 1.155, 8.675], [1.2, 8.951, 6.084], [4.926, 4.071, 5.921], [9.696, 1.158, 8.416], [5.078, 9.391, 5.434], [9.468, 4.604, 12.494], [4.403, 5.41, 10.762], [1.77, 10.483, 6.095], [5.759, 2.565, 7.884], [4.299, 7.723, 21.54], [4.318, 2.484, 25.216], [0.318, 9.487, 23.628], [6.696, 2.34, 20.107], [4.135, 0.644, 21.751], [5.322, 9.504, 21.501], [6.984, 7.733, 24.113], [1.538, 6.041, 19.871], [4.321, 5.982, 25.215], [3.175, 0.734, 25.638], [0.326, 2.526, 12.766], [5.617, 7.732, 25.586], [9.254, 9.516, 19.68], [0.32, 5.986, 23.627], [5.569, 9.486, 23.629], [9.391, 7.746, 21.486], [0.365, 4.233, 25.582], [8.094, 2.483, 23.824], [8.097, 5.984, 23.822], [0.042, 2.556, 21.477], [6.698, 9.485, 19.965], [6.32, 6.933, 17.835], [4.253, 4.337, 21.647], [5.473, 5.981, 21.525], [6.695, 0.66, 21.96], [1.429, 0.677, 21.949], [8.425, 4.234, 25.635], [7.918, 7.862, 20.168], [5.566, 2.485, 23.629], [3.177, 7.734, 25.637], [1.419, 4.165, 22.008], [9.398, 4.291, 21.213], [0.315, 2.482, 23.625], [9.57, 2.482, 25.212], [3.174, 4.234, 25.64], [8.01, 0.972, 18.054], [5.616, 4.233, 25.585], [9.573, 9.483, 25.216], [1.385, 2.47, 20.057], [9.569, 5.982, 25.213], [0.368, 0.735, 25.585], [3.027, 3.517, 13.525], [1.733, 4.234, 24.112], [2.847, 9.485, 23.825], [2.653, 0.831, 20.268], [5.569, 5.983, 23.628], [2.238, 2.776, 15.18], [6.75, 7.789, 21.969], [6.728, 4.168, 21.918], [8.427, 0.736, 25.64], [4.32, 9.484, 25.214], [6.983, 0.734, 24.114], [6.168, 4.22, 18.401], [7.94, 0.689, 20.178], [3.684, 10.026, 17.471], [4.101, 1.38, 16.633], [2.844, 2.485, 23.827], [2.847, 5.983, 23.826], [5.246, 2.465, 21.523], [5.617, 0.735, 25.587], [1.733, 0.733, 24.11], [0.032, 9.493, 21.546], [1.472, 7.885, 21.977], [8.095, 9.484, 23.832], [1.735, 7.734, 24.111], [1.189, 9.479, 19.878], [8.426, 7.731, 25.639], [0.367, 7.735, 25.584], [6.982, 4.234, 24.111], [7.128, 5.979, 20.176], [5.737, 7.789, 15.874], [7.785, 4.031, 20.028], [6.178, 5.64, 15.835], [5.016, 5.489, 17.951], [7.703, 8.038, 15.814], [8.696, 4.204, 17.937], [8.248, 4.412, 15.049], [8.244, 6.151, 16.846], [0.207, 6.001, 21.508], [2.661, 2.493, 17.0], [3.951, 9.722, 19.533], [2.902, 8.004, 12.219], [2.555, 6.619, 14.378], [5.497, 0.656, 12.202], [2.288, 0.856, 18.146], [5.568, 9.549, 16.775], [6.512, 4.609, 14.277], [4.935, 7.619, 14.021], [2.776, 9.239, 15.699], [9.334, 7.256, 12.236], [9.248, 2.341, 19.679], [0.076, 8.652, 18.244], [4.702, 4.021, 14.429], [3.912, 6.86, 16.75], [3.348, 4.111, 17.728], [7.805, 10.263, 16.296], [4.303, 5.993, 19.605], [0.428, 7.245, 16.565], [9.177, 7.27, 18.52], [2.692, 4.224, 20.172], [9.053, 1.766, 15.85], [2.214, 7.532, 16.06], [9.345, 2.446, 17.634], [0.654, 2.699, 17.396], [2.704, 7.782, 20.132], [9.388, 0.744, 21.64], [7.059, 0.317, 14.403], [9.081, 2.676, 13.958]]}, "structure_after_r2SCAN": {"cell_angstrom": [10.5, 10.5, 31.0], "elements": "Si O Si O O Si Si O Si O O O O Si O Si O O O O Si O Si O O Si Si Si O O O O Si O O Si O O O Si O O O Si O Si O O O O O O O Si Si O O O O O O O Si Si Si O Si O O Si O O O Hf O O O Hf Hf O Hf O O O O O O O O O O Hf O O O Hf O O O Hf O O O O O Hf O O O Hf O Hf O Hf Hf O Hf O O O O O Hf Hf O Hf Hf O O O Hf O Hf Hf O O Hf O O O Hf O Hf Hf O Nb O O O Tm Tm Nb O O O O O O Nb O O O O Nb O O O Tm O O O Tm O Nb Nb O Tm O O Tm", "tags": "000011000110111111111010000111101010110101001101010011001110000000001100122111212212122122211111112122112221221221221211122211112212211221222111111111111111111111111111111111111111", "positions_angstrom": [[4.75, 7.036, 8.707], [2.42, 5.132, 5.961], [0.911, 1.338, 6.226], [9.968, 1.146, 5.457], [8.127, 1.213, 12.139], [7.134, 5.519, 9.354], [4.015, 5.354, 6.338], [6.361, 6.863, 8.917], [9.177, 10.267, 5.89], [10.072, 7.937, 9.726], [3.63, 2.366, 11.974], [8.077, 5.046, 8.059], [1.663, 4.695, 12.66], [4.174, 1.018, 11.277], [5.85, 4.776, 10.183], [9.748, 8.444, 11.23], [3.172, 4.514, 10.211], [3.912, 2.236, 19.852], [4.603, 1.067, 9.684], [2.063, 8.706, 9.7], [1.756, 4.707, 9.453], [4.184, 5.686, 7.947], [2.157, 9.063, 11.306], [8.884, 2.545, 8.172], [4.571, 6.675, 5.55], [6.017, 2.934, 6.314], [1.333, 4.062, 6.554], [6.724, 1.1, 13.08], [8.428, 9.386, 11.102], [7.163, 5.717, 12.858], [3.011, 10.412, 11.426], [9.097, 10.41, 7.53], [0.442, 3.912, 11.982], [2.568, 8.235, 5.57], [0.591, 9.181, 11.794], [8.727, 3.839, 7.198], [9.981, 9.654, 16.975], [7.144, 0.935, 9.711], [7.56, 3.459, 6.109], [8.553, 5.846, 12.034], [10.188, 4.301, 6.561], [6.859, 2.689, 13.51], [1.618, 2.688, 5.72], [0.97, 7.788, 8.922], [1.445, 6.245, 9.063], [8.309, 0.45, 10.717], [4.386, 8.223, 7.646], [2.112, 8.248, 17.874], [6.209, 0.022, 7.565], [9.707, 0.834, 9.984], [0.701, 8.116, 7.388], [10.209, 9.089, 5.369], [0.574, 4.071, 10.367], [3.678, 6.959, 13.217], [6.171, 10.5, 5.935], [0.667, 1.459, 7.825], [8.256, 5.737, 10.464], [4.216, 5.603, 12.35], [4.198, 6.928, 10.191], [5.818, 1.536, 5.474], [7.659, 10.104, 5.36], [1.819, 3.884, 8.076], [4.148, 8.184, 6.024], [5.887, 1.155, 8.675], [1.2, 8.951, 6.084], [4.926, 4.071, 5.921], [9.696, 1.158, 8.416], [5.078, 9.391, 5.434], [9.477, 4.565, 12.444], [4.41, 5.388, 10.74], [1.77, 10.483, 6.095], [5.759, 2.565, 7.884], [4.28, 7.588, 21.448], [4.276, 2.339, 25.115], [0.276, 9.343, 23.526], [6.681, 2.202, 20.016], [4.1, 0.501, 21.649], [5.294, 9.369, 21.405], [6.942, 7.589, 24.012], [1.492, 5.905, 19.744], [4.278, 5.838, 25.114], [3.133, 0.59, 25.536], [0.341, 2.472, 12.663], [5.575, 7.588, 25.484], [9.23, 9.371, 19.577], [0.278, 5.841, 23.526], [5.526, 9.342, 23.528], [9.354, 7.619, 21.398], [0.323, 4.089, 25.481], [8.052, 2.339, 23.723], [8.054, 5.84, 23.721], [0.035, 2.408, 21.382], [6.672, 9.346, 19.863], [6.361, 6.81, 17.753], [4.237, 4.199, 21.543], [5.445, 5.844, 21.436], [6.663, 0.516, 21.853], [1.405, 0.538, 21.84], [8.382, 4.089, 25.534], [7.883, 7.725, 20.091], [5.523, 2.34, 23.528], [3.134, 7.59, 25.536], [1.39, 4.025, 21.89], [9.372, 4.13, 21.111], [0.273, 2.338, 23.523], [9.527, 2.338, 25.111], [3.131, 4.09, 25.539], [7.986, 0.852, 17.963], [5.573, 4.088, 25.484], [9.53, 9.338, 25.114], [1.362, 2.322, 19.943], [9.527, 5.838, 25.111], [0.326, 0.59, 25.483], [3.036, 3.51, 13.47], [1.691, 4.09, 24.01], [2.804, 9.34, 23.724], [2.633, 0.692, 20.162], [5.526, 5.839, 23.527], [2.238, 2.718, 15.08], [6.724, 7.653, 21.864], [6.703, 4.027, 21.814], [8.384, 0.591, 25.538], [4.278, 9.34, 25.113], [6.941, 0.589, 24.013], [6.138, 4.067, 18.306], [7.912, 0.546, 20.083], [3.672, 9.913, 17.362], [4.081, 1.261, 16.509], [2.801, 2.34, 23.725], [2.805, 5.838, 23.724], [5.22, 2.323, 21.422], [5.574, 0.591, 25.485], [1.69, 0.589, 24.009], [0.014, 9.352, 21.452], [1.44, 7.744, 21.858], [8.053, 9.34, 23.73], [1.692, 7.589, 24.01], [1.17, 9.349, 19.77], [8.384, 7.587, 25.538], [0.325, 7.591, 25.482], [6.94, 4.089, 24.01], [7.099, 5.839, 20.083], [5.757, 7.684, 15.831], [7.754, 3.898, 19.95], [6.21, 5.53, 15.774], [5.032, 5.377, 17.876], [7.721, 7.931, 15.746], [8.695, 4.089, 17.855], [8.29, 4.301, 14.981], [8.329, 6.056, 16.752], [0.162, 5.859, 21.402], [2.656, 2.383, 16.907], [3.928, 9.585, 19.417], [2.881, 7.946, 12.212], [2.601, 6.465, 14.339], [5.515, 0.63, 12.134], [2.273, 0.724, 18.025], [5.572, 9.448, 16.689], [6.545, 4.532, 14.232], [4.958, 7.561, 13.97], [2.752, 9.095, 15.611], [9.359, 7.23, 12.239], [9.238, 2.193, 19.567], [0.053, 8.508, 18.177], [4.736, 3.947, 14.342], [3.932, 6.745, 16.676], [3.361, 3.993, 17.61], [7.828, 10.153, 16.214], [4.275, 5.866, 19.514], [0.388, 7.098, 16.462], [9.181, 7.106, 18.471], [2.67, 4.087, 20.069], [9.049, 1.614, 15.785], [2.196, 7.397, 16.014], [9.342, 2.333, 17.574], [0.648, 2.592, 17.294], [2.682, 7.636, 20.035], [9.364, 0.603, 21.532], [7.063, 0.181, 14.304], [9.118, 2.56, 13.917]]}, "notes_on_the_results": {"known_limit": "Where our DFT code holds a lanthanide's 4f shell in the core, it uses pslibrary's PAW files with an added f projector. That projector was set by agreement with VASP, so a repeat in VASP isn't wholly independent. "}, "run_times": ["melt and quench of 2 cells with the learned potential PET-MAD, 64 runs (180 atoms): 2,581 to 5,042 s each on 4 vCPUs (AMD EPYC, Intel Xeon).", "r²SCAN relaxation in our DFT code, 128 runs (180 atoms): 157 to 736 s each on 16 vCPUs (AMD EPYC, Intel Xeon).", "HSE06 single point in our DFT code, 4 runs (180 atoms): 952 to 1,019 s each on 16 vCPUs (AMD EPYC)."]}